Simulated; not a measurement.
{"formula": "Na3Cd2TcO6", "space_group": "C2/m", "property": "relaxed structure and formation energy", "method": {"name": "r²SCAN", "program": "dft", "known_error": "On oxides and halides in our tests, it missed measured formation enthalpies by 0.07 eV per atom and volumes by 1% on average. Its competing phases and elements may have used any of our builds. Put on one zero, their energies agreed within 0.13 meV per atom in nine of ten, but about one magnetic run in fifty ended in another state."}, "notes": ["A learned potential took the relaxation's first steps, and DFT finished it. No distortion of lower symmetry was looked for, except any that an order of spins or orbitals brings, so the crystal may be unstable against one.", "The hull is built from a list of measured and predicted phases of these elements, in the same method. Most of those were relaxed by a learned potential and then loosely by DFT, which in a few left the potential's cell as it was.", "In our tests the cohesive energies of 22 transition metals missed by 0.4 eV per atom on average, and a compound carries its elements' errors in proportion.", "The density takes Tc's mass number as 98.", "A label such as Na1 counts that element's sites, in the structure's order.", "The formation energy is relative to bcc Na, hcp Cd, hcp Tc and O₂ molecules.", "Our list of phases has no other structure of this formula, so none was compared.", "Technetium has no stable isotope, so this crystal is radioactive.", "Its gap is called direct or indirect in the zone of the magnetic cell, which is twice as large as the crystal's primitive cell and folds its bands.", "r²SCAN can choose the wrong magnetic order, or give one to a crystal that really has none."], "caution": "Some of these results are doubtful; see the notes after them.", "values": {"formation_energy_eV_per_atom": -1.583, "energy_above_hull_meV_per_atom": 29, "cohesive_energy_eV_per_atom": 3.97, "band_gap_eV": 0.35, "gap_is_direct": false, "least_direct_gap_eV": 0.4, "density_g_per_cm3": 5.48, "volume_Å3_per_atom": 12.32, "magnetic_order": "antiferromagnetic", "kind_of_order_is_decided_in_this_method": true, "net_moment_μB_per_formula_unit": 0.0, "dimensions_of_bonding": 3, "is_polar": false, "nearest_neighbours_Å": {"Tc–O": 1.96, "Cd–O": 2.3, "Na–O": 2.33}, "neighbours": {"Na1": "6 O (4 at 2.33 and 2 at 2.69 Å) [NaO₆ octahedron, uneven bonds, angles 76 to 104°]", "Na2": "6 O (2 at 2.34, 2 at 2.37 and 2 at 2.59 Å) [NaO₆ octahedron, uneven bonds, angles 74 to 99°]", "Cd": "6 O (2 at 2.30, 2 at 2.31 and 2 at 2.35 Å) [CdO₆ octahedron, angles 74 to 99°]", "Tc": "6 O (2 at 1.96 and 4 at 2.00 Å) [TcO₆ octahedron]", "O1": "1 Tc at 1.96 Å, 2 Cd at 2.31 Å and 3 Na (2 at 2.37 and 1 at 2.69 Å)", "O2": "1 Tc at 2.00 Å, 2 Cd at 2.30 and 2.35 Å and 3 Na (1 at 2.33, 1 at 2.34 and 1 at 2.59 Å)"}, "shortest_distances_of_other_pairs_Å": {"Na–Na": 3.25, "Cd–Tc": 3.25, "Na–Cd": 3.25, "Na–Tc": 3.25, "Cd–Cd": 3.25}, "lowest_mixture_of_other_formulas": [{"formula": "Na4TcO5", "space_group": "P-1", "share_of_atoms": 0.417, "formation_energy_eV_per_atom": -1.772, "structure_is_by_analogy": true}, {"formula": "CdO", "space_group": "Fm-3m", "share_of_atoms": 0.333, "formation_energy_eV_per_atom": -1.257, "structure_is_from": "the Materials Project"}, {"formula": "Na2TcO3", "space_group": "C2/m", "share_of_atoms": 0.25, "formation_energy_eV_per_atom": -1.815, "structure_is_by_analogy": true}], "energy_above_that_mixture_meV_per_atom": 29}, "structure": {"cell": {"a": 5.667, "b": 9.784, "c": 5.681, "beta": 110.15}, "sites": [["Na", "2a", 0, 0, 0], ["Na", "4g", 0, 0.3317, 0], ["Cd", "4h", 0, 0.1682, 0.5], ["Tc", "2d", 0, 0.5, 0.5], ["O", "4i", 0.2834, 0, 0.7054], ["O", "8j", 0.2168, 0.3543, 0.7173]], "relaxed_in": "r²SCAN", "before_relaxation": {"source": "a calculated one from the Alexandria database", "space_group": "C2/m", "cell": {"a": 5.758, "b": 9.94, "c": 5.772, "beta": 110.09}, "sites": [["Na", "2a", 0, 0, 0], ["Na", "4g", 0, 0.333, 0], ["Cd", "4h", 0, 0.1677, 0.5], ["Tc", "2d", 0, 0.5, 0.5], ["O", "4i", 0.2835, 0, 0.7059], ["O", "8j", 0.2159, 0.3554, 0.7162]]}}, "notes_on_the_results": {"notes": ["Through its 6 O, each Na shares edges with 6 Na, 4 Cd and 2 Tc, and corners with 4 Cd and 2 Tc. Through its 6 O, Cd shares edges with 6 Na, 3 Cd and 3 Tc, and corners with 6 Na. Through its 6 O, Tc shares edges with 6 Na and 6 Cd, and corners with 6 Na.", "In its magnetic order, a distortion strains the crystal by up to 0.3% and shifts atoms by up to 0.04 Å, which is averaged out in the structure that is given. Before that averaging, Tc has 6 O (2 at 1.96, 2 at 1.97 and 2 at 2.04 Å).", "Without a U, the gap in r²SCAN of a compound with moments on an open d shell can be several times too narrow."]}, "run_times": {"relaxation_and_ground_state": ["The learned potential PET-MAD, first guess at the structure, which DFT may not use (12 atoms): 11 s on 4 vCPUs (AMD EPYC).", "r²SCAN single point, 7 runs (12 atoms): from 9 s (5×5×5 k-mesh, light settings) to 32 s (160 k-points, spin-polarised, light settings) on 4 vCPUs (Intel Xeon), summing to 2.9 min.", "r²SCAN single point, 13 runs (spin-polarised): from 13 s (24 atoms, 75 k-points, light settings) to 53 s (24 atoms, 144 k-points) on 16 vCPUs (Intel Xeon), summing to 5.5 min.", "r²SCAN relaxation, 4 runs (spin-polarised): from 26 s (12 atoms, 294 k-points, 6 steps) to 53 s (24 atoms, 75 k-points, 5 steps) on 16 vCPUs (Intel Xeon), summing to 2.6 min.", "r²SCAN single point with band energies, 3 runs (24 atoms, 144 k-points, spin-polarised): from 32 s (bands at 30 k-points) to 1.9 min (bands at 268 k-points) on 16 vCPUs (Intel Xeon), summing to 3.3 min.", "Together these used 3.3 vCPU-hours."]}}